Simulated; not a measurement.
{"formula": "CsPb(BF4)Cl2", "space_group": "P-4m2", "property": "effective masses", "method": {"name": "r²SCAN without spin–orbit coupling or phonons, as the bare bands' conductivity masses, averaged over each edge's carriers at 300 K", "program": "The DFT code and BoltzTraP2 26.3.1", "known_error": "Without spin–orbit coupling, masses in compounds of Tl, Pb, Bi, Po or At can be far off, and in our tests on two lead chalcogenides were about four times the measured ones or more."}, "notes": ["A carrier's mass is the harmonic mean over directions.", "The distance to the next band is the least at one k-point, among the states within 0.1 eV of the edge.", "Spin–orbit coupling on its heavy atoms can change the masses markedly.", "Coordinates of k are in the reciprocal axes of the conventional cell.", "The remaining notes are on the crystal's structure and ground state.", "Without spin–orbit coupling, the gap in r²SCAN of a halide of Tl or Pb is typically about 10% too narrow.", "With spin–orbit coupling a gap in r²SCAN is usually too narrow, so it needn't be nearer the real one than the gap without."], "structure": {"cell": {"a": 5.456, "c": 6.699}, "sites": [["Cs", "1a", 0, 0, 0], ["Pb", "1c", 0.5, 0.5, 0.5], ["B", "1b", 0.5, 0.5, 0], ["Cl", "2g", 0, 0.5, 0.3729], ["F", "4k", 0.2909, 0.5, 0.878]], "relaxed_in": "r²SCAN", "starting_structure": "a calculated one from the Alexandria database"}, "values": {"electron_mass_mₑ": 1.1, "electron_masses_by_direction_mₑ": {"in the ab plane": 0.87, "along c": 1.8}, "electron_density_of_states_mass_mₑ": 2.9, "effective_density_of_conduction_states_at_300_K_per_cm3": 1.2e+20, "conduction_bottom_at": "near k = (0.3, 0.3, 0.5)", "distance_to_the_next_conduction_band_eV": 0.13, "hole_mass_mₑ": 0.64, "hole_masses_by_direction_mₑ": {"in the ab plane": 0.43, "along c": 23}, "hole_density_of_states_mass_mₑ": 1.2, "effective_density_of_valence_states_at_300_K_per_cm3": 3.5e+19, "valence_top_at": "M", "distance_to_the_next_valence_band_eV": 1.16}, "ground_state": {"method": "r²SCAN", "program": "dft", "energy_above_hull_meV_per_atom": 21, "magnetic_order": "none"}, "run_times": {"this_property": ["r²SCAN single point with band energies, 2 runs (9 atoms, 54 k-points): 6 s (bands at 1 k-point) and 12 s (bands at 39 k-points) on 4 vCPUs (Intel Xeon).", "r²SCAN single point with band energies, 5 runs (9 atoms, 54 k-points): from 9 s (bands at 197 k-points) to 22 s (bands at 171 k-points) on 16 vCPUs (Intel Xeon), summing to 80 s.", "BoltzTraP2, band interpolation and Boltzmann transport (9 atoms, 3 bands, 620 irreducible k-points): 14 s on 4 vCPUs (AMD EPYC).", "Together these used 23 vCPU-minutes."]}}